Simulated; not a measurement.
{"material": "amorphous Ge₀.₆Mg₀.₄O₁.₆ on 4H-SiC", "family": "amorphous insulators on GaN and silicon carbide", "design": {"channel": "4H-SiC", "host": "Ge", "guest": "Mg", "share": 0.4, "nitrogen": 0}, "what": "one periodic stack of amorphous Ge₀.₆Mg₀.₄O₁.₆ and 4H-SiC(0001), with two interfaces", "formula": "Mg17C120Ge26H24O81Si120", "method": "Quenched from the melt with the learned potential PET-MAD, and partly relaxed in r²SCAN with the channel's inner planes held. The barriers use this stack's line-up, HSE06 edges for the channel, and dielectric-dependent PBE0 edges for the vibrating glass. The channel is two mirrored halves, whose backs are capped with hydrogen and face each other across a gap.", "check_against_measurements": {"summary": "Barriers for holes were compared with 18 photoemission values from three groups, mostly of simple oxides on GaN. A change of insulator within one group's values was 0.63 eV off, against 1.03 eV for predicting no change, but among the metal oxides alone it was hardly better than predicting no change. Barriers for electrons failed the same check (1.6 eV off, no better than no change), and oxynitrides, the interface's own dipole and the other properties are unchecked.", "properties": {"barrier for holes": {"bar": "missed, with an error in a change of 0.63 eV, where 0.5 was allowed and predicting no change gives 1.03", "least_change_taken_as_resolved": "0.65 eV"}}, "failed": {"barrier for electrons": "an error in a change of 1.63 eV, against a bar of 0.50 and 1.60 for predicting no change"}}, "known_limit": "Against 12 measured cases on GaN and SiC, ten of this method's conduction edges were within about 0.8 eV, as often high as low. MgO's was about 3 eV too low, and that of an oxide of Al and Ti 1.5 eV too high. So a change in the barrier for electrons between insulators was no better than predicting none.", "caveats": ["By our own rule, a cell is partly crystallised if its cations' strongest Bragg peak is over half a perfect crystal's. Glassy ones have 0.15 to 0.4 of it, and some lie between.", "The hybrid's gaps of these glasses can miss those of real films by about 2 eV either way. Silica's is 9.9 eV against a measured 8.9 (Afanas'ev and Stesmans, 2000), and MgO's barriers on GaN are 2.3 eV for holes and 0.1 for electrons, against a measured 1.2 and 2.8 (Supardan and colleagues, 2019)."], "quench_ps": 14.7, "partly_crystallised": false, "strongest_bragg_peak_of_the_cations": 0.148, "barriers_ev": {"electrons": 0.127, "holes": 2.837}, "r2scan_gap_at_one_k_point_ev": 1.953, "largest_force_left_ev_angstrom": 0.053, "structure_from_learned_potential": {"lattice_angstrom": [[9.228, 5.328, 0.0], [-9.228, 5.328, 0.0], [0.0, 0.0, 45.74]], "sites_fractional": [["Si", 0.0056, 0.5038, 0.5999], ["Si", 0.169, 0.8326, 0.5991], ["Si", 0.0015, 0.0024, 0.599], ["Si", 0.1647, 0.3289, 0.6015], ["Si", 0.3331, 0.671, 0.6009], ["Si", 0.3387, 0.1689, 0.5996], ["Si", 0.5026, 0.5051, 0.5994], ["Si", 0.6702, 0.838, 0.5991], ["Si", 0.5052, 0.0085, 0.6001], ["Si", 0.6688, 0.3366, 0.598], ["Si", 0.8364, 0.6702, 0.5979], ["Si", 0.8334, 0.173, 0.5981], ["C", 0.1687, 0.6679, 0.5851], ["C", 0.3353, 0.0011, 0.5858], ["C", 0.1702, 0.1678, 0.586], ["C", 0.3321, 0.5009, 0.5877], ["C", 0.5021, 0.837, 0.5871], ["C", 0.5014, 0.3377, 0.5854], ["C", 0.6685, 0.6708, 0.5849], ["C", 0.8347, 0.0034, 0.5855], ["C", 0.6672, 0.1706, 0.5839], ["C", 0.8379, 0.503, 0.5858], ["C", 0.0033, 0.8363, 0.5854], ["C", 0.0041, 0.3372, 0.5858], ["Si", 0.167, 0.6665, 0.5441], ["Si", 0.3337, 0.0002, 0.5444], ["Si", 0.1675, 0.1671, 0.5445], ["Si", 0.3324, 0.4998, 0.5451], ["Si", 0.5002, 0.834, 0.5448], ["Si", 0.4998, 0.3339, 0.5442], ["Si", 0.6667, 0.6674, 0.5439], ["Si", 0.8332, 0.0002, 0.5441], ["Si", 0.6663, 0.1671, 0.5436], ["Si", 0.8344, 0.5002, 0.5442], ["Si", 0.0008, 0.8341, 0.5441], ["Si", 0.0011, 0.3344, 0.5444], ["C", 0.1667, 0.5, 0.5304], ["C", 0.3333, 0.8333, 0.5304], ["C", 0.1667, 1.0, 0.5304], ["C", 0.3333, 0.3333, 0.5304], ["C", 0.5, 0.6667, 0.5304], ["C", 0.5, 0.1667, 0.5304], ["C", 0.6667, 0.5, 0.5304], ["C", 0.8333, 0.8333, 0.5304], ["C", 0.6667, 1.0, 0.5304], ["C", 0.8333, 0.3333, 0.5304], ["C", 0.0, 0.6667, 0.5304], ["C", 0.0, 0.1667, 0.5304], ["Si", 0.1667, 0.5, 0.489], ["Si", 0.3333, 0.8333, 0.489], ["Si", 0.1667, 1.0, 0.489], ["Si", 0.3333, 0.3333, 0.489], ["Si", 0.5, 0.6667, 0.489], ["Si", 0.5, 0.1667, 0.489], ["Si", 0.6667, 0.5, 0.489], ["Si", 0.8333, 0.8333, 0.489], ["Si", 0.6667, 1.0, 0.489], ["Si", 0.8333, 0.3333, 0.489], ["Si", 0.0, 0.6667, 0.489], ["Si", 0.0, 0.1667, 0.489], ["C", 0.1667, 0.6667, 0.4752], ["C", 0.3333, 0.0, 0.4752], ["C", 0.1667, 0.1667, 0.4752], ["C", 0.3333, 0.5, 0.4752], ["C", 0.5, 0.8333, 0.4752], ["C", 0.5, 0.3333, 0.4752], ["C", 0.6667, 0.6667, 0.4752], ["C", 0.8333, 0.0, 0.4752], ["C", 0.6667, 0.1667, 0.4752], ["C", 0.8333, 0.5, 0.4752], ["C", 0.0, 0.8333, 0.4752], ["C", 0.0, 0.3333, 0.4752], ["Si", 0.1667, 0.6667, 0.434], ["Si", 0.3333, 0.0, 0.434], ["Si", 0.1667, 0.1667, 0.434], ["Si", 0.3333, 0.5, 0.434], ["Si", 0.5, 0.8333, 0.434], ["Si", 0.5, 0.3333, 0.434], ["Si", 0.6667, 0.6667, 0.434], ["Si", 0.8333, 0.0, 0.434], ["Si", 0.6667, 0.1667, 0.434], ["Si", 0.8333, 0.5, 0.434], ["Si", 0.0, 0.8333, 0.434], ["Si", 0.0, 0.3333, 0.434], ["C", 1.0, 0.5, 0.4203], ["C", 0.1667, 0.8333, 0.4203], ["C", 0.0, 0.0, 0.4203], ["C", 0.1667, 0.3333, 0.4203], ["C", 0.3333, 0.6667, 0.4203], ["C", 0.3333, 0.1667, 0.4203], ["C", 0.5, 0.5, 0.4203], ["C", 0.6667, 0.8333, 0.4203], ["C", 0.5, 1.0, 0.4203], ["C", 0.6667, 0.3333, 0.4203], ["C", 0.8333, 0.6667, 0.4203], ["C", 0.8333, 0.1667, 0.4203], ["Si", 1.0, 0.5, 0.3789], ["Si", 0.1667, 0.8333, 0.3789], ["Si", 0.0, 0.0, 0.3789], ["Si", 0.1667, 0.3333, 0.3789], ["Si", 0.3333, 0.6667, 0.3789], ["Si", 0.3333, 0.1667, 0.3789], ["Si", 0.5, 0.5, 0.3789], ["Si", 0.6667, 0.8333, 0.3789], ["Si", 0.5, 1.0, 0.3789], ["Si", 0.6667, 0.3333, 0.3789], ["Si", 0.8333, 0.6667, 0.3789], ["Si", 0.8333, 0.1667, 0.3789], ["C", 0.1667, 0.6667, 0.3652], ["C", 0.3333, 0.0, 0.3652], ["C", 0.1667, 0.1667, 0.3652], ["C", 0.3333, 0.5, 0.3652], ["C", 0.5, 0.8333, 0.3652], ["C", 0.5, 0.3333, 0.3652], ["C", 0.6667, 0.6667, 0.3652], ["C", 0.8333, 0.0, 0.3652], ["C", 0.6667, 0.1667, 0.3652], ["C", 0.8333, 0.5, 0.3652], ["C", 0.0, 0.8333, 0.3652], ["C", 0.0, 0.3333, 0.3652], ["H", 0.1667, 0.6667, 0.3418], ["H", 0.3333, 0.0, 0.3418], ["H", 0.1667, 0.1667, 0.3418], ["H", 0.3333, 0.5, 0.3418], ["H", 0.5, 0.8333, 0.3418], ["H", 0.5, 0.3333, 0.3418], ["H", 0.6667, 0.6667, 0.3418], ["H", 0.8333, 0.0, 0.3418], ["H", 0.6667, 0.1667, 0.3418], ["H", 0.8333, 0.5, 0.3418], ["H", 0.0, 0.8333, 0.3418], ["H", 0.0, 0.3333, 0.3418], ["Si", 0.9976, 0.5004, 0.0005], ["Si", 0.164, 0.8307, 0.998], ["Si", 0.003, 0.0058, 0.0001], ["Si", 0.1656, 0.3335, 0.0018], ["Si", 0.3256, 0.6591, 0.0002], ["Si", 0.3306, 0.1668, 0.9997], ["Si", 0.499, 0.4984, 0.9994], ["Si", 0.6666, 0.8355, 0.0002], ["Si", 0.4948, 0.9952, 0.0005], ["Si", 0.6654, 0.3334, 0.9996], ["Si", 0.8326, 0.6718, 0.998], ["Si", 0.8323, 0.1684, 0.0018], ["C", 0.163, 0.6647, 0.014], ["C", 0.3303, 0.9995, 0.0131], ["C", 0.1669, 0.168, 0.0147], ["C", 0.3333, 0.4982, 0.0143], ["C", 0.4959, 0.8291, 0.0134], ["C", 0.4998, 0.3323, 0.013], ["C", 0.6656, 0.6671, 0.0132], ["C", 0.8338, 0.0024, 0.0138], ["C", 0.664, 0.1662, 0.0136], ["C", 0.8312, 0.5024, 0.0126], ["C", 0.9985, 0.8356, 0.0125], ["C", 0.9983, 0.3347, 0.0144], ["Si", 0.1659, 0.6664, 0.055], ["Si", 0.3324, 0.9997, 0.0546], ["Si", 0.1668, 0.1665, 0.0555], ["Si", 0.3337, 0.5, 0.0553], ["Si", 0.4989, 0.8321, 0.0549], ["Si", 0.5001, 0.3331, 0.0548], ["Si", 0.6667, 0.6667, 0.0546], ["Si", 0.8336, 0.0003, 0.0552], ["Si", 0.6659, 0.1667, 0.0552], ["Si", 0.833, 0.501, 0.0547], ["Si", 0.9996, 0.8335, 0.0543], ["Si", 1.0, 0.3339, 0.0555], ["C", 0.1667, 0.5, 0.0687], ["C", 0.3333, 0.8333, 0.0687], ["C", 0.1667, 1.0, 0.0687], ["C", 0.3333, 0.3333, 0.0687], ["C", 0.5, 0.6667, 0.0687], ["C", 0.5, 0.1667, 0.0687], ["C", 0.6667, 0.5, 0.0687], ["C", 0.8333, 0.8333, 0.0687], ["C", 0.6667, 1.0, 0.0687], ["C", 0.8333, 0.3333, 0.0687], ["C", 0.0, 0.6667, 0.0687], ["C", 0.0, 0.1667, 0.0687], ["Si", 0.1667, 0.5, 0.1101], ["Si", 0.3333, 0.8333, 0.1101], ["Si", 0.1667, 1.0, 0.1101], ["Si", 0.3333, 0.3333, 0.1101], ["Si", 0.5, 0.6667, 0.1101], ["Si", 0.5, 0.1667, 0.1101], ["Si", 0.6667, 0.5, 0.1101], ["Si", 0.8333, 0.8333, 0.1101], ["Si", 0.6667, 1.0, 0.1101], ["Si", 0.8333, 0.3333, 0.1101], ["Si", 0.0, 0.6667, 0.1101], ["Si", 0.0, 0.1667, 0.1101], ["C", 0.1667, 0.6667, 0.1239], ["C", 0.3333, 0.0, 0.1239], ["C", 0.1667, 0.1667, 0.1239], ["C", 0.3333, 0.5, 0.1239], ["C", 0.5, 0.8333, 0.1239], ["C", 0.5, 0.3333, 0.1239], ["C", 0.6667, 0.6667, 0.1239], ["C", 0.8333, 0.0, 0.1239], ["C", 0.6667, 0.1667, 0.1239], ["C", 0.8333, 0.5, 0.1239], ["C", 0.0, 0.8333, 0.1239], ["C", 0.0, 0.3333, 0.1239], ["Si", 0.1667, 0.6667, 0.1652], ["Si", 0.3333, 0.0, 0.1652], ["Si", 0.1667, 0.1667, 0.1652], ["Si", 0.3333, 0.5, 0.1652], ["Si", 0.5, 0.8333, 0.1652], ["Si", 0.5, 0.3333, 0.1652], ["Si", 0.6667, 0.6667, 0.1652], ["Si", 0.8333, 0.0, 0.1652], ["Si", 0.6667, 0.1667, 0.1652], ["Si", 0.8333, 0.5, 0.1652], ["Si", 0.0, 0.8333, 0.1652], ["Si", 0.0, 0.3333, 0.1652], ["C", 1.0, 0.5, 0.1788], ["C", 0.1667, 0.8333, 0.1788], ["C", 0.0, 0.0, 0.1788], ["C", 0.1667, 0.3333, 0.1788], ["C", 0.3333, 0.6667, 0.1788], ["C", 0.3333, 0.1667, 0.1788], ["C", 0.5, 0.5, 0.1788], ["C", 0.6667, 0.8333, 0.1788], ["C", 0.5, 1.0, 0.1788], ["C", 0.6667, 0.3333, 0.1788], ["C", 0.8333, 0.6667, 0.1788], ["C", 0.8333, 0.1667, 0.1788], ["Si", 1.0, 0.5, 0.2202], ["Si", 0.1667, 0.8333, 0.2202], ["Si", 0.0, 0.0, 0.2202], ["Si", 0.1667, 0.3333, 0.2202], ["Si", 0.3333, 0.6667, 0.2202], ["Si", 0.3333, 0.1667, 0.2202], ["Si", 0.5, 0.5, 0.2202], ["Si", 0.6667, 0.8333, 0.2202], ["Si", 0.5, 1.0, 0.2202], ["Si", 0.6667, 0.3333, 0.2202], ["Si", 0.8333, 0.6667, 0.2202], ["Si", 0.8333, 0.1667, 0.2202], ["C", 0.1667, 0.6667, 0.234], ["C", 0.3333, 0.0, 0.234], ["C", 0.1667, 0.1667, 0.234], ["C", 0.3333, 0.5, 0.234], ["C", 0.5, 0.8333, 0.234], ["C", 0.5, 0.3333, 0.234], ["C", 0.6667, 0.6667, 0.234], ["C", 0.8333, 0.0, 0.234], ["C", 0.6667, 0.1667, 0.234], ["C", 0.8333, 0.5, 0.234], ["C", 0.0, 0.8333, 0.234], ["C", 0.0, 0.3333, 0.234], ["H", 0.1667, 0.6667, 0.2574], ["H", 0.3333, 0.0, 0.2574], ["H", 0.1667, 0.1667, 0.2574], ["H", 0.3333, 0.5, 0.2574], ["H", 0.5, 0.8333, 0.2574], ["H", 0.5, 0.3333, 0.2574], ["H", 0.6667, 0.6667, 0.2574], ["H", 0.8333, 0.0, 0.2574], ["H", 0.6667, 0.1667, 0.2574], ["H", 0.8333, 0.5, 0.2574], ["H", 0.0, 0.8333, 0.2574], ["H", 0.0, 0.3333, 0.2574], ["Ge", 0.212, 0.8035, 0.8249], ["O", 0.918, 0.163, 0.6809], ["O", 0.6753, 0.5845, 0.9112], ["O", 0.1568, 0.5088, 0.9145], ["O", 0.3358, 0.8311, 0.7395], ["Mg", 0.4574, 0.3128, 0.7253], ["O", 0.9051, 0.3681, 0.7674], ["Mg", 0.6072, 0.6758, 0.9418], ["O", 0.6263, 0.9039, 0.7568], ["O", 0.1768, 0.9559, 0.7348], ["Mg", 0.2056, 0.9741, 0.6639], ["Ge", 0.704, 0.5904, 0.7677], ["O", 0.7832, 0.8334, 0.8426], ["O", 0.0098, 0.156, 0.9151], ["Mg", 0.8269, 0.9663, 0.7681], ["O", 0.2975, 0.3464, 0.9228], ["Ge", 0.5422, 0.0842, 0.7054], ["O", 0.3241, 0.6814, 0.6367], ["O", 0.0626, 0.0413, 0.859], ["O", 0.1301, 0.0845, 0.6843], ["O", 0.1677, 0.4828, 0.7434], ["O", 0.8709, 0.8618, 0.9109], ["O", 0.6761, 0.8336, 0.6369], ["O", 0.181, 0.0496, 0.9151], ["O", 0.1169, 0.6328, 0.7984], ["O", 0.4267, 0.2702, 0.8851], ["O", 0.5499, 0.3504, 0.6848], ["Ge", 0.1707, 0.6533, 0.6579], ["Ge", 0.2915, 0.5045, 0.9363], ["Ge", 0.445, 0.3866, 0.8572], ["O", 0.1653, 0.7743, 0.6863], ["O", 0.157, 0.8145, 0.9637], ["O", 0.1523, 0.3052, 0.6373], ["Ge", 0.8306, 0.33, 0.9479], ["O", 0.4427, 0.6424, 0.7186], ["O", 0.9777, 0.0418, 0.8048], ["Ge", 0.4956, 0.0588, 0.8275], ["O", 0.8193, 0.678, 0.9619], ["O", 0.6588, 0.4911, 0.7338], ["Mg", 0.119, 0.2264, 0.8271], ["O", 0.833, 0.179, 0.9648], ["Ge", 0.5254, 0.2057, 0.6562], ["O", 0.3315, 0.2817, 0.826], ["Ge", 0.4961, 0.8151, 0.7317], ["O", 0.3358, 0.2059, 0.7643], ["Ge", 0.2682, 0.4914, 0.7121], ["O", 0.5634, 0.8096, 0.8698], ["O", 0.6654, 0.9984, 0.9166], ["Mg", 0.7019, 0.0293, 0.6607], ["Ge", 0.0245, 0.0172, 0.8963], ["O", 0.561, 0.93, 0.6994], ["Mg", 0.36, 0.6694, 0.8813], ["O", 0.2965, 0.631, 0.965], ["Ge", 0.8583, 0.6881, 0.9231], ["Mg", 0.6338, 0.6592, 0.8694], ["O", 0.5226, 0.0329, 0.6355], ["Ge", 0.0916, 0.4818, 0.83], ["O", 0.8691, 0.4913, 0.6887], ["O", 0.339, 0.9604, 0.8518], ["O", 0.4934, 0.9895, 0.9653], ["O", 0.8061, 0.5313, 0.7893], ["Ge", 0.1772, 0.1829, 0.9435], ["O", 0.0448, 0.807, 0.8276], ["O", 0.83, 0.1814, 0.6328], ["O", 0.9809, 0.4837, 0.9635], ["Mg", 0.8869, 0.3375, 0.667], ["Ge", 0.4875, 0.9509, 0.9287], ["O", 0.5455, 0.2279, 0.8072], ["Ge", 0.9639, 0.913, 0.8291], ["O", 0.4993, 0.4962, 0.9639], ["O", 0.6739, 0.1918, 0.6792], ["O", 0.8318, 0.3039, 0.9098], ["O", 0.1718, 0.5208, 0.6837], ["O", 0.5269, 0.1215, 0.9118], ["Ge", 0.0478, 0.3306, 0.7637], ["O", 0.6148, 0.9886, 0.8193], ["O", 0.5335, 0.4881, 0.7855], ["Mg", 0.8292, 0.0107, 0.9408], ["O", 0.5191, 0.5277, 0.6353], ["Ge", 0.0478, 0.1494, 0.6606], ["O", 0.3222, 0.1792, 0.964], ["O", 0.8084, 0.1, 0.8689], ["O", 0.6664, 0.3393, 0.6336], ["O", 0.0084, 0.6555, 0.742], ["Mg", 0.4998, 0.3751, 0.9244], ["Ge", 0.6918, 0.9411, 0.8482], ["Mg", 0.1401, 0.1284, 0.7263], ["O", 0.7068, 0.6599, 0.6864], ["O", 0.6815, 0.8495, 0.9648], ["O", 0.1668, 0.8168, 0.6348], ["O", 0.446, 0.6461, 0.9196], ["Ge", 0.7203, 0.502, 0.6958], ["O", 0.4192, 0.5275, 0.8661], ["Ge", 0.6788, 0.6735, 0.6497], ["O", 0.1187, 0.3667, 0.8548], ["Mg", 0.153, 0.6847, 0.9335], ["O", 0.2248, 0.6653, 0.846], ["O", 0.6293, 0.4872, 0.8472], ["Mg", 0.3449, 0.0611, 0.8892], ["Mg", 0.353, 0.0211, 0.7604], ["O", 0.3323, 0.8313, 0.9104], ["O", 0.3458, 0.9353, 0.7999], ["O", 0.6772, 0.3337, 0.9623], ["Ge", 0.4361, 0.3032, 0.7939], ["O", 0.0185, 0.512, 0.6366], ["O", 0.9174, 0.4356, 0.8378], ["Mg", 0.0276, 0.335, 0.892], ["O", 0.9985, 0.1579, 0.7512], ["O", 0.001, 0.0029, 0.6347], ["Ge", 0.9679, 0.5526, 0.7738], ["O", 0.3545, 0.1656, 0.6356], ["Mg", 0.7301, 0.3974, 0.829], ["Ge", 0.6861, 0.1449, 0.8898], ["O", 0.7984, 0.7723, 0.7696], ["O", 0.3992, 0.0695, 0.683], ["O", 0.1621, 0.33, 0.9657], ["O", 0.0135, 0.0354, 0.9641], ["O", 0.2878, 0.3399, 0.715], ["O", 0.1187, 0.372, 0.8001], ["O", 0.5251, 0.1563, 0.7373], ["Ge", 0.1619, 0.7918, 0.7246], ["O", 0.6173, 0.1846, 0.8573], ["O", 0.9867, 0.6579, 0.9103], ["O", 0.829, 0.6754, 0.6336]]}, "structure_after_r2scan": {"lattice_angstrom": [[9.228, 5.328, 0.0], [-9.228, 5.328, 0.0], [0.0, 0.0, 45.74]], "sites_fractional": [["Si", 0.0047, 0.5015, 0.5996], ["Si", 0.1683, 0.8303, 0.599], ["Si", 0.001, 0.0006, 0.5987], ["Si", 0.1644, 0.3269, 0.6013], ["Si", 0.3328, 0.6687, 0.6007], ["Si", 0.3379, 0.1667, 0.5995], ["Si", 0.502, 0.5029, 0.5992], ["Si", 0.6698, 0.8358, 0.599], ["Si", 0.5046, 0.0064, 0.5998], ["Si", 0.6683, 0.3347, 0.598], ["Si", 0.8361, 0.6684, 0.5978], ["Si", 0.8331, 0.1709, 0.5981], ["C", 0.1683, 0.666, 0.585], ["C", 0.3346, 0.9992, 0.5857], ["C", 0.1699, 0.1662, 0.5859], ["C", 0.3318, 0.4992, 0.5877], ["C", 0.5017, 0.8351, 0.5871], ["C", 0.5009, 0.3358, 0.5855], ["C", 0.6682, 0.6689, 0.5849], ["C", 0.8342, 0.0017, 0.5854], ["C", 0.6672, 0.1691, 0.5839], ["C", 0.8373, 0.5014, 0.5859], ["C", 0.0028, 0.8345, 0.5854], ["C", 0.0036, 0.3352, 0.5858], ["Si", 0.1669, 0.6662, 0.5441], ["Si", 0.3335, 0.9998, 0.5444], ["Si", 0.1675, 0.1667, 0.5445], ["Si", 0.3323, 0.4994, 0.5451], ["Si", 0.5002, 0.8337, 0.5448], ["Si", 0.4996, 0.3335, 0.5442], ["Si", 0.6667, 0.6672, 0.5439], ["Si", 0.8331, 1.0, 0.5441], ["Si", 0.6663, 0.1669, 0.5437], ["Si", 0.8343, 0.4999, 0.5442], ["Si", 0.0008, 0.8338, 0.5441], ["Si", 0.0011, 0.3341, 0.5445], ["C", 0.1667, 0.5, 0.5304], ["C", 0.3333, 0.8333, 0.5304], ["C", 0.1667, 1.0, 0.5304], ["C", 0.3333, 0.3333, 0.5304], ["C", 0.5, 0.6667, 0.5304], ["C", 0.5, 0.1667, 0.5304], ["C", 0.6667, 0.5, 0.5304], ["C", 0.8333, 0.8333, 0.5304], ["C", 0.6667, 1.0, 0.5304], ["C", 0.8333, 0.3333, 0.5304], ["C", 0.0, 0.6667, 0.5304], ["C", 0.0, 0.1667, 0.5304], ["Si", 0.1667, 0.5, 0.489], ["Si", 0.3333, 0.8333, 0.489], ["Si", 0.1667, 1.0, 0.489], ["Si", 0.3333, 0.3333, 0.489], ["Si", 0.5, 0.6667, 0.489], ["Si", 0.5, 0.1667, 0.489], ["Si", 0.6667, 0.5, 0.489], ["Si", 0.8333, 0.8333, 0.489], ["Si", 0.6667, 1.0, 0.489], ["Si", 0.8333, 0.3333, 0.489], ["Si", 0.0, 0.6667, 0.489], ["Si", 0.0, 0.1667, 0.489], ["C", 0.1667, 0.6667, 0.4752], ["C", 0.3333, 0.0, 0.4752], ["C", 0.1667, 0.1667, 0.4752], ["C", 0.3333, 0.5, 0.4752], ["C", 0.5, 0.8333, 0.4752], ["C", 0.5, 0.3333, 0.4752], ["C", 0.6667, 0.6667, 0.4752], ["C", 0.8333, 0.0, 0.4752], ["C", 0.6667, 0.1667, 0.4752], ["C", 0.8333, 0.5, 0.4752], ["C", 0.0, 0.8333, 0.4752], ["C", 0.0, 0.3333, 0.4752], ["Si", 0.1667, 0.6667, 0.434], ["Si", 0.3333, 0.0, 0.434], ["Si", 0.1667, 0.1667, 0.434], ["Si", 0.3333, 0.5, 0.434], ["Si", 0.5, 0.8333, 0.434], ["Si", 0.5, 0.3333, 0.434], ["Si", 0.6667, 0.6667, 0.434], ["Si", 0.8333, 0.0, 0.434], ["Si", 0.6667, 0.1667, 0.434], ["Si", 0.8333, 0.5, 0.434], ["Si", 0.0, 0.8333, 0.434], ["Si", 0.0, 0.3333, 0.434], ["C", 1.0, 0.5, 0.4203], ["C", 0.1667, 0.8333, 0.4203], ["C", 0.0, 0.0, 0.4203], ["C", 0.1667, 0.3333, 0.4203], ["C", 0.3333, 0.6667, 0.4203], ["C", 0.3333, 0.1667, 0.4203], ["C", 0.5, 0.5, 0.4203], ["C", 0.6667, 0.8333, 0.4203], ["C", 0.5, 1.0, 0.4203], ["C", 0.6667, 0.3333, 0.4203], ["C", 0.8333, 0.6667, 0.4203], ["C", 0.8333, 0.1667, 0.4203], ["Si", 1.0, 0.5, 0.3789], ["Si", 0.1667, 0.8333, 0.3789], ["Si", 0.0, 0.0, 0.3789], ["Si", 0.1667, 0.3333, 0.3789], ["Si", 0.3333, 0.6667, 0.3789], ["Si", 0.3333, 0.1667, 0.3789], ["Si", 0.5, 0.5, 0.3789], ["Si", 0.6667, 0.8333, 0.3789], ["Si", 0.5, 1.0, 0.3789], ["Si", 0.6667, 0.3333, 0.3789], ["Si", 0.8333, 0.6667, 0.3789], ["Si", 0.8333, 0.1667, 0.3789], ["C", 0.1667, 0.6667, 0.3652], ["C", 0.3333, 0.0, 0.3652], ["C", 0.1667, 0.1667, 0.3652], ["C", 0.3333, 0.5, 0.3652], ["C", 0.5, 0.8333, 0.3652], ["C", 0.5, 0.3333, 0.3652], ["C", 0.6667, 0.6667, 0.3652], ["C", 0.8333, 0.0, 0.3652], ["C", 0.6667, 0.1667, 0.3652], ["C", 0.8333, 0.5, 0.3652], ["C", 0.0, 0.8333, 0.3652], ["C", 0.0, 0.3333, 0.3652], ["H", 0.1667, 0.6667, 0.3418], ["H", 0.3333, 0.0, 0.3418], ["H", 0.1667, 0.1667, 0.3418], ["H", 0.3333, 0.5, 0.3418], ["H", 0.5, 0.8333, 0.3418], ["H", 0.5, 0.3333, 0.3418], ["H", 0.6667, 0.6667, 0.3418], ["H", 0.8333, 0.0, 0.3418], ["H", 0.6667, 0.1667, 0.3418], ["H", 0.8333, 0.5, 0.3418], ["H", 0.0, 0.8333, 0.3418], ["H", 0.0, 0.3333, 0.3418], ["Si", 0.9972, 0.4989, 0.0003], ["Si", 0.1635, 0.8294, 0.9979], ["Si", 0.0027, 0.0043, 0.0001], ["Si", 0.1652, 0.3325, 0.0016], ["Si", 0.3255, 0.6583, 0.0001], ["Si", 0.3307, 0.1656, 0.9997], ["Si", 0.4978, 0.4972, 0.9996], ["Si", 0.6662, 0.8342, 0.0001], ["Si", 0.4948, 0.9943, 0.0005], ["Si", 0.6648, 0.3321, 0.9997], ["Si", 0.832, 0.67, 0.9983], ["Si", 0.8316, 0.1666, 0.0017], ["C", 0.1628, 0.6638, 0.0138], ["C", 0.3302, 0.9984, 0.013], ["C", 0.1668, 0.1671, 0.0146], ["C", 0.3325, 0.4973, 0.0143], ["C", 0.4958, 0.8283, 0.0133], ["C", 0.4995, 0.3313, 0.0129], ["C", 0.6651, 0.6659, 0.0131], ["C", 0.8334, 0.0011, 0.0136], ["C", 0.6636, 0.1649, 0.0135], ["C", 0.831, 0.5011, 0.0126], ["C", 0.9984, 0.8344, 0.0125], ["C", 0.9981, 0.3333, 0.0142], ["Si", 0.1657, 0.6661, 0.0549], ["Si", 0.3323, 0.9995, 0.0545], ["Si", 0.1668, 0.1664, 0.0554], ["Si", 0.3335, 0.4997, 0.0552], ["Si", 0.4988, 0.8318, 0.0548], ["Si", 0.5002, 0.3328, 0.0547], ["Si", 0.6665, 0.6665, 0.0546], ["Si", 0.8335, 0.0001, 0.0551], ["Si", 0.6657, 0.1664, 0.0551], ["Si", 0.8329, 0.5008, 0.0546], ["Si", 0.9996, 0.8334, 0.0543], ["Si", 1.0, 0.3337, 0.0554], ["C", 0.1667, 0.5, 0.0687], ["C", 0.3333, 0.8333, 0.0687], ["C", 0.1667, 1.0, 0.0687], ["C", 0.3333, 0.3333, 0.0687], ["C", 0.5, 0.6667, 0.0687], ["C", 0.5, 0.1667, 0.0687], ["C", 0.6667, 0.5, 0.0687], ["C", 0.8333, 0.8333, 0.0687], ["C", 0.6667, 1.0, 0.0687], ["C", 0.8333, 0.3333, 0.0687], ["C", 0.0, 0.6667, 0.0687], ["C", 0.0, 0.1667, 0.0687], ["Si", 0.1667, 0.5, 0.1101], ["Si", 0.3333, 0.8333, 0.1101], ["Si", 0.1667, 1.0, 0.1101], ["Si", 0.3333, 0.3333, 0.1101], ["Si", 0.5, 0.6667, 0.1101], ["Si", 0.5, 0.1667, 0.1101], ["Si", 0.6667, 0.5, 0.1101], ["Si", 0.8333, 0.8333, 0.1101], ["Si", 0.6667, 1.0, 0.1101], ["Si", 0.8333, 0.3333, 0.1101], ["Si", 0.0, 0.6667, 0.1101], ["Si", 0.0, 0.1667, 0.1101], ["C", 0.1667, 0.6667, 0.1239], ["C", 0.3333, 0.0, 0.1239], ["C", 0.1667, 0.1667, 0.1239], ["C", 0.3333, 0.5, 0.1239], ["C", 0.5, 0.8333, 0.1239], ["C", 0.5, 0.3333, 0.1239], ["C", 0.6667, 0.6667, 0.1239], ["C", 0.8333, 0.0, 0.1239], ["C", 0.6667, 0.1667, 0.1239], ["C", 0.8333, 0.5, 0.1239], ["C", 0.0, 0.8333, 0.1239], ["C", 0.0, 0.3333, 0.1239], ["Si", 0.1667, 0.6667, 0.1652], ["Si", 0.3333, 0.0, 0.1652], ["Si", 0.1667, 0.1667, 0.1652], ["Si", 0.3333, 0.5, 0.1652], ["Si", 0.5, 0.8333, 0.1652], ["Si", 0.5, 0.3333, 0.1652], ["Si", 0.6667, 0.6667, 0.1652], ["Si", 0.8333, 0.0, 0.1652], ["Si", 0.6667, 0.1667, 0.1652], ["Si", 0.8333, 0.5, 0.1652], ["Si", 0.0, 0.8333, 0.1652], ["Si", 0.0, 0.3333, 0.1652], ["C", 1.0, 0.5, 0.1788], ["C", 0.1667, 0.8333, 0.1788], ["C", 0.0, 0.0, 0.1788], ["C", 0.1667, 0.3333, 0.1788], ["C", 0.3333, 0.6667, 0.1788], ["C", 0.3333, 0.1667, 0.1788], ["C", 0.5, 0.5, 0.1788], ["C", 0.6667, 0.8333, 0.1788], ["C", 0.5, 1.0, 0.1788], ["C", 0.6667, 0.3333, 0.1788], ["C", 0.8333, 0.6667, 0.1788], ["C", 0.8333, 0.1667, 0.1788], ["Si", 1.0, 0.5, 0.2202], ["Si", 0.1667, 0.8333, 0.2202], ["Si", 0.0, 0.0, 0.2202], ["Si", 0.1667, 0.3333, 0.2202], ["Si", 0.3333, 0.6667, 0.2202], ["Si", 0.3333, 0.1667, 0.2202], ["Si", 0.5, 0.5, 0.2202], ["Si", 0.6667, 0.8333, 0.2202], ["Si", 0.5, 1.0, 0.2202], ["Si", 0.6667, 0.3333, 0.2202], ["Si", 0.8333, 0.6667, 0.2202], ["Si", 0.8333, 0.1667, 0.2202], ["C", 0.1667, 0.6667, 0.234], ["C", 0.3333, 0.0, 0.234], ["C", 0.1667, 0.1667, 0.234], ["C", 0.3333, 0.5, 0.234], ["C", 0.5, 0.8333, 0.234], ["C", 0.5, 0.3333, 0.234], ["C", 0.6667, 0.6667, 0.234], ["C", 0.8333, 0.0, 0.234], ["C", 0.6667, 0.1667, 0.234], ["C", 0.8333, 0.5, 0.234], ["C", 0.0, 0.8333, 0.234], ["C", 0.0, 0.3333, 0.234], ["H", 0.1667, 0.6667, 0.2574], ["H", 0.3333, 0.0, 0.2574], ["H", 0.1667, 0.1667, 0.2574], ["H", 0.3333, 0.5, 0.2574], ["H", 0.5, 0.8333, 0.2574], ["H", 0.5, 0.3333, 0.2574], ["H", 0.6667, 0.6667, 0.2574], ["H", 0.8333, 0.0, 0.2574], ["H", 0.6667, 0.1667, 0.2574], ["H", 0.8333, 0.5, 0.2574], ["H", 0.0, 0.8333, 0.2574], ["H", 0.0, 0.3333, 0.2574], ["Ge", 0.2135, 0.7926, 0.8251], ["O", 0.9207, 0.1594, 0.681], ["O", 0.6762, 0.5767, 0.9115], ["O", 0.1607, 0.5059, 0.9144], ["O", 0.3352, 0.8211, 0.7392], ["Mg", 0.4557, 0.3033, 0.7252], ["O", 0.9061, 0.3576, 0.7674], ["Mg", 0.6095, 0.6717, 0.942], ["O", 0.6259, 0.8902, 0.7562], ["O", 0.1759, 0.9462, 0.7347], ["Mg", 0.2067, 0.9686, 0.6637], ["Ge", 0.704, 0.5795, 0.7681], ["O", 0.7843, 0.8242, 0.8429], ["O", 0.0089, 0.1503, 0.915], ["Mg", 0.8256, 0.9547, 0.7684], ["O", 0.2968, 0.3409, 0.9225], ["Ge", 0.5427, 0.0772, 0.7052], ["O", 0.3237, 0.6771, 0.6367], ["O", 0.0635, 0.0309, 0.8594], ["O", 0.1288, 0.077, 0.6839], ["O", 0.1689, 0.4724, 0.7437], ["O", 0.8702, 0.8542, 0.911], ["O", 0.6757, 0.8304, 0.6368], ["O", 0.1797, 0.044, 0.9154], ["O", 0.1167, 0.622, 0.7986], ["O", 0.4254, 0.2593, 0.8857], ["O", 0.5485, 0.3434, 0.6848], ["Ge", 0.1701, 0.6482, 0.6575], ["Ge", 0.2933, 0.4996, 0.9369], ["Ge", 0.4449, 0.375, 0.8576], ["O", 0.1642, 0.7671, 0.6862], ["O", 0.1559, 0.8122, 0.9637], ["O", 0.1525, 0.3024, 0.6371], ["Ge", 0.8291, 0.3263, 0.9478], ["O", 0.4403, 0.633, 0.7175], ["O", 0.979, 0.0313, 0.8051], ["Ge", 0.4962, 0.0477, 0.8276], ["O", 0.8177, 0.6748, 0.962], ["O", 0.6575, 0.4837, 0.734], ["Mg", 0.1192, 0.2156, 0.8276], ["O", 0.8319, 0.1759, 0.9646], ["Ge", 0.5241, 0.199, 0.6557], ["O", 0.3315, 0.2692, 0.8264], ["Ge", 0.4951, 0.8053, 0.731], ["O", 0.3366, 0.196, 0.7646], ["Ge", 0.2656, 0.4818, 0.7117], ["O", 0.5623, 0.7981, 0.8697], ["O", 0.6656, 0.9906, 0.9165], ["Mg", 0.7019, 0.0238, 0.6603], ["Ge", 0.0233, 0.0107, 0.8966], ["O", 0.5602, 0.922, 0.6991], ["Mg", 0.3585, 0.6575, 0.8815], ["O", 0.2958, 0.6284, 0.9649], ["Ge", 0.8589, 0.6819, 0.9236], ["Mg", 0.6326, 0.6482, 0.8692], ["O", 0.5215, 0.0298, 0.6353], ["Ge", 0.0926, 0.471, 0.8301], ["O", 0.8679, 0.4864, 0.6887], ["O", 0.3399, 0.9496, 0.8518], ["O", 0.4949, 0.9892, 0.9652], ["O", 0.8056, 0.518, 0.7892], ["Ge", 0.1771, 0.1788, 0.9435], ["O", 0.0463, 0.7969, 0.8278], ["O", 0.8294, 0.1774, 0.6328], ["O", 0.9795, 0.4804, 0.9633], ["Mg", 0.8865, 0.3319, 0.6668], ["Ge", 0.4892, 0.9462, 0.929], ["O", 0.5456, 0.2155, 0.8071], ["Ge", 0.9653, 0.9027, 0.8294], ["O", 0.495, 0.4937, 0.964], ["O", 0.6737, 0.1854, 0.6791], ["O", 0.8319, 0.298, 0.9098], ["O", 0.1697, 0.5146, 0.6838], ["O", 0.5289, 0.1154, 0.9116], ["Ge", 0.0487, 0.32, 0.7638], ["O", 0.6154, 0.977, 0.8194], ["O", 0.5339, 0.4766, 0.786], ["Mg", 0.8298, 0.0073, 0.9412], ["O", 0.519, 0.5244, 0.6352], ["Ge", 0.0493, 0.1459, 0.6602], ["O", 0.3228, 0.177, 0.9639], ["O", 0.8092, 0.0904, 0.869], ["O", 0.6652, 0.3351, 0.6337], ["O", 0.0085, 0.6463, 0.7422], ["Mg", 0.4976, 0.3669, 0.925], ["Ge", 0.6922, 0.9308, 0.8487], ["Mg", 0.1369, 0.1171, 0.7257], ["O", 0.7051, 0.6537, 0.6863], ["O", 0.6806, 0.846, 0.9647], ["O", 0.1665, 0.8124, 0.6348], ["O", 0.4474, 0.6394, 0.9196], ["Ge", 0.7179, 0.4956, 0.6957], ["O", 0.4189, 0.5167, 0.8658], ["Ge", 0.6779, 0.6698, 0.6496], ["O", 0.1201, 0.3568, 0.8551], ["Mg", 0.155, 0.68, 0.9342], ["O", 0.226, 0.6546, 0.8461], ["O", 0.6287, 0.4746, 0.8473], ["Mg", 0.3426, 0.0485, 0.8896], ["Mg", 0.3528, 0.0112, 0.7603], ["O", 0.333, 0.8285, 0.9108], ["O", 0.3467, 0.9234, 0.7999], ["O", 0.6762, 0.331, 0.9621], ["Ge", 0.4366, 0.292, 0.7943], ["O", 0.018, 0.5082, 0.6365], ["O", 0.9187, 0.4244, 0.8385], ["Mg", 0.03, 0.3312, 0.8923], ["O", 0.9974, 0.1467, 0.7514], ["O", 0.0001, 0.0001, 0.6344], ["Ge", 0.9683, 0.5417, 0.7738], ["O", 0.3538, 0.162, 0.6357], ["Mg", 0.7306, 0.3847, 0.8294], ["Ge", 0.6876, 0.1374, 0.8899], ["O", 0.7987, 0.7613, 0.7709], ["O", 0.3993, 0.0634, 0.683], ["O", 0.1635, 0.3284, 0.9654], ["O", 0.0134, 0.0338, 0.9641], ["O", 0.2856, 0.3301, 0.7149], ["O", 0.1185, 0.3603, 0.8004], ["O", 0.5243, 0.147, 0.7373], ["Ge", 0.1616, 0.7822, 0.7244], ["O", 0.6194, 0.1749, 0.857], ["O", 0.9883, 0.6533, 0.9106], ["O", 0.8282, 0.6729, 0.6336]]}, "definitions": "The barrier for holes is the channel's valence edge less the insulator's, and that for electrons is the insulator's conduction edge less the channel's. By our own rule, the glass's valence edge passes over one filled level for every 20 anions, which in oxides usually puts it 0.2 to 0.7 eV under the highest, and with nitrogen can put it further. Its conduction edge passes over up to as many empty levels that are spread over fewer than ten atoms.", "run_times": ["r²SCAN and HSE06 on the channel's crystal (8 atoms): 8 s on 16 vCPUs (Intel Xeon).", "melt, quench and vibrations of the glass with PET-MAD, 6 runs (117 atoms): 1,031 to 1,097 s each on 4 vCPUs (Intel Xeon).", "r²SCAN relaxation of the glass in the DFT code, 6 runs (117 atoms): 153 to 381 s each on 16 vCPUs (AMD EPYC, Intel Xeon).", "levels of the glass in the DFT code, once with HSE06 and twice with dielectric-dependent PBE0, 6 runs (117 atoms): 289 to 491 s each on 16 vCPUs (AMD EPYC).", "melt and quench of the insulator on the channel with PET-MAD, 10 runs (292 atoms): 1,388 to 2,058 s each on 16 vCPUs (AMD EPYC).", "r²SCAN relaxation of the stack in the DFT code, 10 runs (388 atoms): 175 to 1,020 s each on 16 vCPUs (AMD EPYC, Intel Xeon)."]}